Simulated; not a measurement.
{"formula": "ZnS", "space_group": "P3m1", "property": "elastic stiffness", "method": {"name": "r²SCAN, from the stresses under strains of about 1% with the atoms relaxed, at 0 K", "program": "dft", "known_error": "In our tests of r²SCAN on semiconductors and insulators without moments, the bulk modulus was typically 6% from the measured one (167 crystals), and the shear modulus 4%, mostly too high (57)."}, "notes": ["The constants are the independent ones, in Voigt's notation, with x along a and y in the plane of a and b.", "The first three moduli are a polycrystal's, as Hill's means of Reuss's and Voigt's bounds, and they give the sound speeds and the Debye temperature. The hydrostatic bulk modulus is a single crystal's, in the limit of zero pressure. The minimum conductivity is Cahill's estimate of what vibrations alone would carry in the same solid fully disordered, at high temperature, and isn't the crystal's.", "An elastically stable crystal can still have unstable vibrations.", "The remaining notes are on the crystal's structure and ground state.", "The gap in r²SCAN is typically 20 to 30% too narrow, by our tests."], "structure": {"cell": {"a": 3.81, "c": 62.266}, "sites": [["Zn", "1a", 0, 0, 0], ["Zn", "1a", 0, 0, 0.1001], ["Zn", "1a", 0, 0, 0.2002], ["Zn", "1a", 0, 0, 0.3501], ["Zn", "1a", 0, 0, 0.5001], ["Zn", "1a", 0, 0, 0.6501], ["Zn", "1a", 0, 0, 0.8], ["Zn", "1b", "1/3", "2/3", 0.1501], ["Zn", "1b", "1/3", "2/3", 0.3001], ["Zn", "1b", "1/3", "2/3", 0.45], ["Zn", "1b", "1/3", "2/3", 0.5501], ["Zn", "1b", "1/3", "2/3", 0.7], ["Zn", "1b", "1/3", "2/3", 0.8499], ["Zn", "1b", "1/3", "2/3", 0.95], ["Zn", "1c", "2/3", "1/3", 0.0501], ["Zn", "1c", "2/3", "1/3", 0.2501], ["Zn", "1c", "2/3", "1/3", 0.4001], ["Zn", "1c", "2/3", "1/3", 0.6001], ["Zn", "1c", "2/3", "1/3", 0.75], ["Zn", "1c", "2/3", "1/3", 0.9], ["S", "1a", 0, 0, 0.0626], ["S", "1a", 0, 0, 0.1627], ["S", "1a", 0, 0, 0.3126], ["S", "1a", 0, 0, 0.4625], ["S", "1a", 0, 0, 0.6126], ["S", "1a", 0, 0, 0.7625], ["S", "1a", 0, 0, 0.9625], ["S", "1b", "1/3", "2/3", 0.1126], ["S", "1b", "1/3", "2/3", 0.2626], ["S", "1b", "1/3", "2/3", 0.4125], ["S", "1b", "1/3", "2/3", 0.5126], ["S", "1b", "1/3", "2/3", 0.6626], ["S", "1b", "1/3", "2/3", 0.8125], ["S", "1b", "1/3", "2/3", 0.9126], ["S", "1c", "2/3", "1/3", 0.0125], ["S", "1c", "2/3", "1/3", 0.2127], ["S", "1c", "2/3", "1/3", 0.3626], ["S", "1c", "2/3", "1/3", 0.5626], ["S", "1c", "2/3", "1/3", 0.7125], ["S", "1c", "2/3", "1/3", 0.8625]], "relaxed_in": "r²SCAN", "starting_structure": "a calculated one from the Materials Project"}, "values": {"bulk_modulus_GPa": 78.5, "shear_modulus_GPa": 35.7, "young_modulus_GPa": 93.0, "poisson_ratio": 0.3, "elastically_stable": true, "elastic_constants_GPa": {"C11": 130, "C12": 60.1, "C13": 45.1, "C33": 147, "C44": 30.8, "C14": 0.0}, "density_g_per_cm3": 4.13, "hydrostatic_bulk_modulus_GPa": 78.5, "bulk_modulus_bounds_GPa": [78.5, 78.5], "shear_modulus_bounds_GPa": [35.1, 36.3], "universal_anisotropy_index": 0.17, "bulk_over_shear_modulus": 2.2, "young_moduli_along_x_y_z_GPa": [97.3, 97.3, 125], "linear_compressibilities_along_x_y_z_per_TPa": [4.27, 4.27, 4.19], "longitudinal_sound_speed_km_per_s": 5.52, "transverse_sound_speed_km_per_s": 2.94, "mean_sound_speed_km_per_s": 3.28, "debye_temperature_K": 363, "minimum_lattice_thermal_conductivity_W_per_m_K": 0.87}, "measured": ["Measured on ZnS (cubic, F-43m): Debye temperature 315 K (300 K).", "Measured on ZnS (zincblende, F-43m): Debye temperature 315 K.", "Measured on ZnS (phase not stated): Debye temperature 339 K.", "Measured on ZnS (cubic, F-43m): Poisson's ratio 0.31 (polycrystal, 293 K).", "Measured on ZnS (sphalerite, F-43m): Poisson's ratio 0.29 (CVD material).", "Measured on ZnS (F-43m): Young's modulus 74.5 GPa (Cleartran).", "Measured on ZnS (phase not stated): Young's modulus 74.5 GPa.", "Measured on ZnS (phase not stated): Young's modulus 74 GPa (standard grade).", "Measured on ZnS (β, F-43m): bulk modulus 76.6 GPa.", "Measured on ZnS (phase not stated): bulk modulus 77.1 GPa.", "Measured on ZnS (phase not stated): bulk modulus 76.9 GPa.", "Measured on ZnS (phase not stated): density 4.087 g/cm³ (298 K).", "Measured on ZnS (α (hexagonal), P63mc): density 4.09 g/cm³ (theoretical density).", "Measured on ZnS (phase not stated): density 4.08 g/cm³ (CVD material).", "Measured on ZnS (sphalerite, F-43m): longitudinal speed of sound 5.36 km/s.", "Measured on ZnS (phase not stated): longitudinal speed of sound 5.51 km/s.", "Measured on ZnS (F-43m): longitudinal speed of sound 5.4 km/s (from the elastic moduli and density).", "Measured on ZnS (β, F-43m): shear modulus 31.8 GPa (polycrystal).", "Measured on ZnS (cubic, F-43m): shear modulus 33 GPa (polycrystal, 293 K).", "Measured on ZnS (phase not stated): shear modulus 31 GPa (polycrystal, 298 K).", "Measured on ZnS (sphalerite, F-43m): transverse speed of sound 2.56 km/s (mean value for mineral).", "Measured on ZnS (F-43m): transverse speed of sound 2.776 km/s (295 K, Voigt-Reuss-Hill average of measured elastic constants).", "Measured on ZnS (sphalerite, F-43m): transverse speed of sound 2.56 km/s."], "ground_state": {"method": "r²SCAN", "program": "dft", "energy_above_hull_meV_per_atom": 0, "magnetic_order": "none"}, "run_times": {"this_property": ["r²SCAN relaxation in a fixed cell for the elastic constants, 5 runs (40 atoms, 64 k-points): from 24 s (1 step) to 4.5 min (4 steps) on 16 vCPUs, summing to 10 min."]}}